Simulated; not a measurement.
{"material": "amorphous SiO₂/largely crystalline HfO₂ with an oxide layer of 75% Rb and 25% Mg", "family": "dipole layers between amorphous silica and largely crystalline hafnia", "design": {"dopant": "Rb", "codopant": "Mg", "share": 25}, "added_cations_1e14_per_cm2": {"Mg": 1.81, "Rb": 5.44}, "method": "Learned potentials made this structure. NEP89 quenched the two films, and PET-MAD relaxed them, and then, with every mass set to 25 u, melted the middle of the stack at 5000 K, held it at 3200 K for 4.5 ps, cooled it to 1400 K in 9 ps and then to 100 K, and relaxed it. r²SCAN at 500 eV (PAW, Γ point, dipole correction) then relaxed it for up to 12 steps, towards 0.12 eV/Å. Atoms tagged 0 stayed where the potentials put them, and those tagged 2 moved as one body. The undoped stacks' and crystalline oxides' values were calculated beforehand in the DFT code, with the same PAW files. A threshold shift is the vacuum step of a blank, which is the same stack with a layer of HfO₂, less this stack's.", "check_against_measurements": "This method missed its check: for six elements, differences between mean shifts were 0.32 V off, where 0.25 was allowed and predicting no change gives 0.44. That supports a large change's direction, and not its size. The other quantities are unchecked. No measured shift was compared for Rb.", "limits": "There is no silicon channel, gate metal or fixed charge, and the layer was put at the interface by hand. The potentials have no explicit long-range electrostatics. PET-MAD's energies favour large dipoles more than r²SCAN's do, so it probably exaggerates differences between layers. The slab's free faces can set its gap. The melt's height is fixed by an assumed volume for each oxide, which the added thickness mostly repeats.", "note": "This is one small glass. Its step scatters from glass to glass by 0.6 to 1.2 V, depending on the layer, so only the mean of many is a prediction. A state's shares are as the DFT code divides it among the atoms, and another division would give other shares.", "zero_of_the_shifts": "The blank only adds HfO₂ to HfO₂, which should shift nothing, yet its vacuum step lies 0.26 ± 0.05 V from that of the stack with no layer, for an unknown cause. So the zero of these shifts is unsure by about that much, and those from the blank were mostly more negative than the measured ones.", "threshold_shift_of_all_cells_V": {"mean": -1.719, "standard_error": 0.12, "cells": 122, "mean_from_the_stack_with_no_layer": -1.463}, "r2SCAN": {"vacuum_step_hafnia_less_silica_eV": 0.099, "slab_gap_eV": 3.644, "highest_filled_state_shares": {"O": 0.93, "Si": 0.0, "Hf": 0.06, "Rb": 0.01, "Mg": 0.0}, "lowest_empty_state_shares": {"O": 0.63, "Si": 0.31, "Hf": 0.01, "Rb": 0.04, "Mg": 0.01}, "threshold_shift_V": -1.658, "largest_force_left_eV_per_angstrom": 0.086, "dopants": {"Mg": {"effective_coordination_number": 3.51, "oxygen_bond_angstrom": 1.955, "share_of_its_oxygens_on_Si": 0.33, "share_of_its_oxygens_on_Hf": 0.67}, "Rb": {"effective_coordination_number": 5.82, "oxygen_bond_angstrom": 2.908, "share_of_its_oxygens_on_Si": 0.61, "share_of_its_oxygens_on_Hf": 0.39}}, "Si_O_Si_bridges": 47, "oxygens_on_one_Si": 3, "O_O_bonds": 0}, "structure_from_the_learned_potentials": {"cell_angstrom": [10.5, 10.5, 29.0], "elements": "O O Si O O O O Si Si O O Si O O O Si O O Si Si Si O O Si O O O Si O O Si Si O O O O O Si Si O O O Si Si O O Si O O Si O O O O O O O O O Si O Si Si O O O O Si Si O O Si O Hf O Hf O Hf Hf O O Hf Hf O O O O Hf O O O O O O O Hf O Hf O Hf O Hf O O Hf O O Hf O O O Hf O Hf O O O O O Hf O O O Hf O O O O Hf Hf O Hf Hf Hf O O O Hf O O O O O Hf Rb Mg Mg O O Rb O Rb O O Rb Rb Rb", "tags": "0111010001010011100100100000110011000100101011101110101000011010111101111122111211212222112221121111121221112222222211111211121212211212222112221111111111111", "positions_angstrom": [[2.293, 9.936, 7.161], [7.73, 0.47, 9.968], [5.985, 7.366, 11.733], [2.432, 5.771, 10.605], [10.026, 10.475, 7.366], [10.169, 6.258, 12.086], [7.614, 9.796, 6.057], [3.198, 8.731, 6.567], [0.568, 2.601, 8.634], [3.837, 1.811, 12.6], [9.346, 1.275, 5.269], [3.889, 0.321, 11.854], [1.461, 1.271, 8.642], [9.196, 4.045, 5.401], [3.937, 4.409, 13.037], [6.762, 5.614, 9.644], [7.465, 7.031, 12.551], [6.15, 9.936, 8.213], [1.002, 10.329, 8.06], [7.397, 3.486, 11.41], [3.392, 6.002, 7.443], [3.493, 7.612, 7.719], [8.184, 4.608, 12.275], [0.441, 7.893, 5.766], [5.853, 1.203, 6.251], [0.282, 7.858, 7.408], [1.754, 5.787, 7.509], [6.083, 5.442, 6.708], [8.19, 6.26, 10.177], [4.138, 9.83, 13.062], [0.398, 6.431, 8.218], [9.341, 2.633, 6.19], [5.996, 3.124, 12.114], [3.763, 3.462, 10.584], [2.081, 8.043, 5.494], [0.166, 2.857, 7.092], [4.703, 9.292, 6.085], [2.854, 4.478, 9.726], [6.062, 10.117, 6.596], [10.09, 9.16, 5.185], [5.687, 6.016, 10.777], [6.029, 2.026, 8.712], [3.584, 5.963, 13.309], [9.2, 10.286, 5.961], [0.843, 9.415, 9.359], [1.444, 3.772, 9.292], [1.036, 9.789, 10.921], [9.614, 5.577, 7.623], [7.116, 4.026, 9.893], [4.377, 3.216, 12.041], [10.144, 0.183, 11.24], [6.267, 6.156, 8.151], [2.095, 6.443, 12.869], [4.55, 5.86, 6.242], [4.973, 0.533, 10.597], [10.116, 6.56, 5.254], [7.469, 5.895, 5.935], [5.995, 3.833, 6.712], [8.076, 2.392, 7.17], [6.145, 0.547, 9.469], [3.692, 6.199, 14.906], [9.087, 5.544, 6.046], [9.048, 1.217, 10.58], [3.85, 4.76, 8.412], [1.153, 8.346, 11.616], [4.734, 7.093, 12.835], [6.15, 8.662, 10.911], [1.164, 6.69, 11.362], [6.465, 2.39, 7.194], [9.761, 2.24, 9.541], [0.381, 6.694, 9.771], [8.591, 6.118, 11.778], [6.364, 4.806, 20.018], [8.356, 0.707, 19.655], [4.629, 0.615, 21.805], [8.121, 1.877, 23.384], [9.873, 9.926, 20.19], [1.104, 5.869, 19.715], [3.004, 3.394, 18.474], [6.367, 3.028, 23.813], [4.929, 2.435, 18.715], [6.377, 8.754, 18.686], [9.867, 4.462, 22.282], [9.87, 3.091, 16.374], [4.628, 5.864, 21.8], [9.874, 0.586, 23.759], [1.118, 0.62, 21.801], [4.623, 7.124, 23.382], [2.713, 0.646, 18.045], [7.807, 7.456, 18.102], [9.877, 8.277, 23.811], [8.124, 8.593, 21.998], [4.626, 8.591, 21.993], [6.419, 10.272, 20.141], [7.782, 2.369, 18.665], [4.622, 1.877, 23.384], [2.649, 2.012, 20.01], [4.498, 6.267, 19.615], [6.079, 3.87, 16.204], [6.369, 3.762, 18.145], [2.572, 7.142, 19.113], [1.119, 1.877, 23.383], [3.001, 3.328, 16.532], [1.118, 3.344, 21.992], [1.12, 7.128, 23.378], [2.958, 9.77, 20.185], [1.1, 4.394, 18.329], [9.684, 3.458, 18.204], [6.378, 0.586, 23.756], [4.621, 3.338, 21.99], [2.87, 5.835, 23.744], [9.874, 9.714, 22.285], [8.117, 5.87, 21.801], [2.87, 4.458, 22.279], [8.118, 3.343, 21.994], [1.112, 5.868, 21.798], [10.223, 1.7, 19.102], [2.944, 4.801, 20.173], [3.05, 9.004, 15.935], [9.664, 8.54, 17.957], [8.115, 9.986, 18.09], [2.871, 8.275, 23.81], [1.011, 9.39, 18.186], [4.334, 0.768, 19.63], [9.752, 4.686, 20.178], [6.372, 5.835, 23.757], [10.011, 7.07, 19.345], [6.371, 8.276, 23.815], [3.083, 8.984, 17.846], [6.377, 9.71, 22.287], [8.129, 0.619, 21.803], [1.26, 0.44, 19.6], [8.081, 6.107, 19.664], [6.37, 4.462, 22.284], [4.919, 10.084, 18.062], [9.869, 3.028, 23.811], [2.871, 0.585, 23.752], [8.123, 7.124, 23.386], [2.87, 3.026, 23.809], [8.157, 4.873, 18.04], [6.302, 7.361, 20.14], [1.123, 8.594, 21.988], [9.868, 5.836, 23.754], [2.874, 9.71, 22.285], [7.953, 2.53, 14.648], [4.297, 4.71, 16.061], [3.701, 8.401, 14.251], [4.791, 7.628, 18.076], [8.356, 2.192, 11.683], [4.468, 1.146, 15.629], [9.908, 7.935, 16.225], [8.423, 8.559, 8.98], [2.379, 0.13, 11.215], [4.489, 4.931, 18.096], [7.666, 6.445, 15.501], [0.944, 0.775, 15.82], [0.871, 5.631, 15.514]]}, "structure_after_r2SCAN": {"cell_angstrom": [10.5, 10.5, 29.0], "elements": "O O Si O O O O Si Si O O Si O O O Si O O Si Si Si O O Si O O O Si O O Si Si O O O O O Si Si O O O Si Si O O Si O O Si O O O O O O O O O Si O Si Si O O O O Si Si O O Si O Hf O Hf O Hf Hf O O Hf Hf O O O O Hf O O O O O O O Hf O Hf O Hf O Hf O O Hf O O Hf O O O Hf O Hf O O O O O Hf O O O Hf O O O O Hf Hf O Hf Hf Hf O O O Hf O O O O O Hf Rb Mg Mg O O Rb O Rb O O Rb Rb Rb", "tags": "0111010001010011100100100000110011000100101011101110101000011010111101111122111211212222112221121111121221112222222211111211121212211212222112221111111111111", "positions_angstrom": [[2.293, 9.936, 7.161], [7.711, 0.508, 9.995], [5.891, 7.471, 11.563], [2.397, 5.88, 10.488], [10.026, 10.475, 7.366], [10.066, 6.393, 12.06], [7.614, 9.796, 6.057], [3.198, 8.731, 6.567], [0.568, 2.601, 8.634], [3.772, 1.945, 12.601], [9.346, 1.275, 5.269], [3.878, 0.446, 11.862], [1.461, 1.271, 8.642], [9.196, 4.045, 5.401], [3.968, 4.59, 13.078], [6.746, 5.616, 9.628], [7.347, 7.17, 12.43], [6.15, 9.936, 8.213], [1.002, 10.329, 8.06], [7.372, 3.548, 11.434], [3.392, 6.002, 7.443], [3.493, 7.612, 7.719], [8.106, 4.715, 12.279], [0.441, 7.893, 5.766], [5.853, 1.203, 6.251], [0.282, 7.858, 7.408], [1.754, 5.787, 7.509], [6.083, 5.442, 6.708], [8.154, 6.286, 10.139], [4.241, 9.965, 13.04], [0.398, 6.431, 8.218], [9.341, 2.633, 6.19], [5.97, 3.194, 12.144], [3.745, 3.583, 10.633], [2.081, 8.043, 5.494], [0.166, 2.857, 7.092], [4.703, 9.292, 6.085], [2.831, 4.533, 9.719], [6.062, 10.117, 6.596], [10.09, 9.16, 5.185], [5.642, 6.052, 10.707], [6.029, 2.026, 8.712], [3.513, 6.161, 13.172], [9.2, 10.286, 5.961], [0.864, 9.433, 9.368], [1.442, 3.774, 9.295], [1.03, 9.845, 10.926], [9.614, 5.577, 7.623], [7.095, 4.038, 9.899], [4.354, 3.356, 12.09], [10.131, 0.232, 11.216], [6.267, 6.156, 8.151], [1.969, 6.384, 12.754], [4.55, 5.86, 6.242], [4.937, 0.626, 10.59], [10.116, 6.56, 5.254], [7.469, 5.895, 5.935], [5.995, 3.833, 6.712], [8.076, 2.392, 7.17], [6.127, 0.541, 9.484], [3.599, 6.616, 14.728], [9.087, 5.544, 6.046], [9.024, 1.273, 10.587], [3.85, 4.76, 8.412], [1.139, 8.397, 11.606], [4.583, 7.269, 12.574], [6.086, 8.719, 10.668], [1.087, 6.745, 11.32], [6.465, 2.39, 7.194], [9.749, 2.266, 9.528], [0.311, 6.726, 9.759], [8.501, 6.216, 11.752], [6.073, 5.416, 19.775], [8.092, 1.272, 19.395], [4.358, 1.239, 21.553], [7.85, 2.5, 23.132], [9.606, 10.522, 19.936], [0.84, 6.466, 19.468], [2.731, 3.959, 18.257], [6.096, 3.652, 23.56], [4.662, 3.001, 18.508], [6.114, 9.325, 18.444], [9.596, 5.086, 22.029], [9.598, 3.75, 16.143], [4.357, 6.488, 21.547], [9.603, 1.21, 23.506], [0.847, 1.244, 21.548], [4.352, 7.748, 23.129], [2.456, 1.219, 17.807], [7.546, 8.04, 17.835], [9.606, 8.901, 23.558], [7.853, 9.216, 21.745], [4.355, 9.215, 21.74], [6.162, 10.863, 19.88], [7.538, 2.953, 18.448], [4.351, 2.501, 23.132], [2.374, 2.588, 19.766], [4.261, 6.824, 19.367], [5.864, 4.291, 16.007], [6.113, 4.31, 17.956], [2.303, 7.724, 18.861], [0.848, 2.501, 23.13], [2.724, 3.817, 16.306], [0.847, 3.968, 21.739], [0.849, 7.752, 23.125], [2.675, 10.354, 19.939], [0.844, 4.981, 18.089], [9.425, 4.059, 17.989], [6.107, 1.21, 23.503], [4.35, 3.962, 21.737], [2.6, 6.459, 23.491], [9.603, 10.338, 22.032], [7.846, 6.494, 21.548], [2.599, 5.082, 22.026], [7.848, 3.967, 21.741], [0.842, 6.492, 21.545], [9.963, 2.274, 18.803], [2.683, 5.393, 19.917], [2.787, 9.455, 15.747], [9.399, 9.113, 17.649], [7.847, 10.58, 17.802], [2.6, 8.898, 23.557], [0.731, 9.976, 17.926], [4.067, 1.334, 19.394], [9.489, 5.294, 19.92], [6.101, 6.459, 23.505], [9.756, 7.66, 19.056], [6.1, 8.9, 23.562], [2.795, 9.522, 17.656], [6.106, 10.334, 22.034], [7.858, 1.243, 21.55], [0.979, 1.026, 19.347], [7.83, 6.716, 19.413], [6.099, 5.085, 22.031], [4.637, 10.63, 17.834], [9.598, 3.652, 23.558], [2.6, 1.209, 23.499], [7.852, 7.748, 23.133], [2.599, 3.65, 23.557], [7.874, 5.455, 17.818], [6.06, 7.959, 19.898], [0.852, 9.218, 21.735], [9.597, 6.46, 23.501], [2.603, 10.334, 22.032], [7.691, 2.671, 14.742], [4.098, 5.099, 15.855], [3.62, 8.639, 14.268], [4.539, 8.176, 17.846], [8.359, 2.273, 11.687], [4.296, 1.602, 15.539], [9.667, 8.437, 15.952], [8.441, 8.604, 9.003], [2.353, 0.199, 11.266], [4.237, 5.476, 17.84], [7.543, 6.765, 15.338], [0.853, 1.566, 15.57], [0.663, 6.111, 15.317]]}, "run_times": ["melt and quench of 2 cells with the learned potential PET-MAD, 64 runs (157 atoms): 2,213 to 6,063 s each on 4 vCPUs (AMD EPYC, Intel Xeon).", "r²SCAN relaxation, 122 runs (157 atoms): 121 to 1,077 s each on 16 vCPUs (AMD EPYC, Intel Xeon).", "HSE06 single point, 4 runs (157 atoms): 434 to 821 s each on 16 vCPUs (AMD EPYC, Intel Xeon)."]}